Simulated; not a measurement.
{"material": "amorphous SiO₂/largely crystalline HfO₂ with an oxide layer of 50% Tb and 50% Tm", "family": "dipole layers between amorphous silica and largely crystalline hafnia", "design": {"dopant": "Tb", "codopant": "Tm", "share": 50}, "added_cations_1e14_per_cm2": {"Tb": 3.63, "Tm": 3.63}, "method": "Learned potentials made this structure. NEP89 quenched the two films, and PET-MAD relaxed them, and then, with every mass set to 25 u, melted the middle of the stack at 5000 K, held it at 3200 K for 4.5 ps, cooled it to 1400 K in 9 ps and then to 100 K, and relaxed it. r²SCAN in our DFT code at 500 eV (PAW, Γ point, dipole correction) then relaxed it for up to 12 steps, towards 0.12 eV/Å. Atoms tagged 0 stayed where the potentials put them, and those tagged 2 moved as one body. The undoped stacks' and crystalline oxides' values were calculated beforehand in our DFT code, with the same PAW files. A threshold shift is the vacuum step of a blank, which is the same stack with a layer of HfO₂, less this stack's. The learned potential is poor for open 4f shells, so it melted Y in place of Tb, and only the DFT relaxation tells the two apart. There Tb is trivalent, with its 4f electrons held in the core, so their levels are left out of the gap. The learned potential is poor for open 4f shells, so it melted Lu in place of Tm, and only the DFT relaxation tells the two apart. There Tm is trivalent, with its 4f electrons held in the core, so their levels are left out of the gap.", "check_against_measurements": "This method missed its check: for six elements, differences between mean shifts were 0.32 V off, where 0.25 was allowed and predicting no change gives 0.44. That supports a large change's direction, and not its size. The other quantities are unchecked. No measured shift was compared for Tb. No measured shift was compared for Tm.", "limits": "There is no silicon channel, gate metal or fixed charge, and the layer was put at the interface by hand. The potentials have no explicit long-range electrostatics. PET-MAD's energies favour large dipoles more than r²SCAN's do, so it probably exaggerates differences between layers. The slab's free faces can set its gap. The melt's height is fixed by an assumed volume for each oxide, which the added thickness mostly repeats.", "note": "This is one small glass. Its step scatters from glass to glass by 0.6 to 1.2 V, depending on the layer, so only the mean of many is a prediction. A state's shares are as our DFT code divides it among the atoms, and another division would give other shares.", "caution": "Some of these results are doubtful; see the notes after them.", "zero_of_the_shifts": "The blank only adds HfO₂ to HfO₂, which should shift nothing, yet its vacuum step lies 0.26 ± 0.05 V from that of the stack with no layer, for an unknown cause. So the zero of these shifts is unsure by about that much, and those from the blank were mostly more negative than the measured ones.", "threshold_shift_of_all_cells_V": {"mean": -0.295, "standard_error": 0.077, "cells": 128, "mean_from_the_stack_with_no_layer": -0.03}, "r2SCAN": {"vacuum_step_hafnia_less_silica_eV": -1.514, "slab_gap_eV": 4.079, "highest_filled_state_shares": {"O": 0.94, "Si": 0.02, "Hf": 0.01, "Tb": 0.0, "Tm": 0.02}, "lowest_empty_state_shares": {"O": 0.42, "Si": 0.0, "Hf": 0.57, "Tb": 0.01, "Tm": 0.0}, "threshold_shift_V": 0.238, "largest_force_left_eV_per_angstrom": 0.086, "dopants": {"Tb": {"effective_coordination_number": 5.41, "oxygen_bond_angstrom": 2.319, "share_of_its_oxygens_on_Si": 0.55, "share_of_its_oxygens_on_Hf": 0.55}, "Tm": {"effective_coordination_number": 5.29, "oxygen_bond_angstrom": 2.217, "share_of_its_oxygens_on_Si": 0.58, "share_of_its_oxygens_on_Hf": 0.42}}, "Si_O_Si_bridges": 40, "oxygens_on_one_Si": 16, "O_O_bonds": 0}, "structure_from_the_learned_potentials": {"cell_angstrom": [10.5, 10.5, 29.0], "elements": "O O O O O O Si O Si Si Si O O O O O Si Si Si O O O O O O Si Si Si O O O Si O O O O Si O O O O Si O O O O Si Si O O Si Si O O Si O O O O O Si Si Si Si O O O Si O O O Si O O Hf O O Hf Hf Hf O O O Hf O O O O Hf O O O Hf O O Hf O O O O Hf O Hf O O Hf O O O O O O Hf Hf Hf O Hf Hf O O O Hf Hf O Hf O O O Hf O Hf O O O O O O O O Hf Hf O O Hf Tb Tb O O O O O O Tm O O Tb Tm Tm O O Tm Tb O O", "tags": "01000110010010111010110110011101111010000110111101110000110000011010101022221112112112212212212122211122122221112211111112221112121121212122221111111111111111111111", "positions_angstrom": [[2.609, 7.785, 8.172], [6.341, 5.731, 11.64], [5.663, 5.964, 8.389], [4.306, 8.141, 6.223], [8.296, 1.01, 6.06], [8.217, 9.92, 12.482], [8.177, 3.157, 13.328], [8.242, 5.737, 7.384], [5.286, 4.387, 8.322], [2.089, 3.74, 15.506], [10.488, 8.053, 6.337], [6.395, 3.799, 7.313], [1.968, 4.819, 12.478], [2.153, 3.563, 5.603], [5.528, 3.874, 9.878], [1.13, 7.981, 10.411], [2.941, 3.522, 12.611], [8.825, 5.439, 5.897], [1.229, 7.273, 8.998], [3.838, 4.085, 7.66], [4.237, 1.374, 9.598], [4.451, 4.006, 12.298], [0.274, 1.742, 5.893], [8.212, 4.413, 14.395], [3.501, 7.69, 16.29], [6.728, 1.001, 6.39], [0.624, 3.317, 6.138], [3.953, 9.252, 16.398], [7.774, 6.866, 9.669], [10.005, 0.333, 10.759], [6.477, 1.127, 8.018], [5.482, 0.438, 9.102], [6.936, 3.272, 12.22], [6.387, 0.149, 10.416], [5.11, 2.001, 15.026], [6.797, 8.0, 7.408], [0.958, 3.997, 9.218], [1.538, 8.068, 5.82], [9.853, 0.628, 8.088], [2.889, 5.972, 6.148], [6.051, 10.086, 5.966], [1.965, 6.088, 13.564], [0.61, 7.046, 13.601], [4.785, 4.361, 5.244], [1.681, 0.957, 9.477], [2.427, 3.469, 9.724], [2.807, 1.929, 10.096], [0.036, 1.185, 9.498], [9.567, 6.902, 5.599], [10.426, 2.829, 9.83], [6.719, 9.849, 11.79], [7.329, 6.958, 11.23], [9.976, 4.324, 5.568], [4.895, 9.647, 8.288], [7.15, 6.618, 8.201], [6.222, 2.207, 5.406], [2.788, 2.076, 11.772], [1.014, 5.63, 9.307], [7.487, 4.775, 5.134], [0.604, 3.731, 7.692], [3.409, 4.463, 6.126], [5.507, 8.925, 6.97], [6.265, 3.812, 5.692], [5.84, 4.194, 11.469], [3.237, 7.042, 13.409], [0.049, 7.833, 7.989], [5.524, 7.35, 18.082], [2.859, 7.511, 6.588], [8.681, 7.019, 12.119], [9.984, 9.557, 5.988], [5.81, 10.335, 13.035], [9.77, 0.587, 6.481], [8.781, 3.618, 21.852], [1.788, 8.869, 21.858], [7.032, 10.282, 22.337], [3.532, 1.223, 23.866], [8.564, 7.538, 18.16], [7.282, 1.26, 18.009], [1.899, 3.697, 19.682], [5.283, 2.37, 23.44], [8.75, 4.91, 18.232], [7.059, 4.83, 20.234], [3.537, 8.914, 23.817], [10.398, 6.416, 17.957], [8.171, 1.673, 14.099], [1.784, 6.147, 22.049], [7.034, 6.473, 23.861], [3.6, 4.838, 20.091], [7.033, 5.032, 22.336], [1.784, 3.619, 21.854], [2.707, 2.918, 14.129], [5.286, 3.616, 21.853], [3.533, 10.282, 22.34], [6.94, 7.554, 20.182], [8.783, 8.867, 21.855], [8.686, 8.738, 19.779], [0.035, 6.473, 23.863], [5.282, 0.895, 22.051], [7.034, 1.224, 23.862], [5.112, 9.41, 15.267], [8.723, 3.504, 19.729], [7.216, 2.887, 16.751], [8.782, 2.37, 23.437], [3.535, 3.665, 23.811], [3.478, 10.108, 20.177], [1.786, 7.618, 23.441], [1.784, 0.897, 22.05], [0.033, 1.225, 23.864], [3.535, 6.471, 23.862], [0.035, 4.285, 20.247], [1.542, 5.243, 18.285], [5.141, 1.994, 18.087], [0.033, 10.284, 22.34], [3.534, 5.032, 22.335], [5.099, 8.634, 19.6], [7.467, 10.406, 16.569], [5.328, 3.44, 19.769], [5.331, 3.457, 16.297], [7.142, 10.068, 19.587], [0.994, 8.155, 17.705], [3.348, 7.604, 19.537], [5.284, 7.619, 23.437], [1.784, 2.37, 23.439], [0.033, 8.915, 23.815], [1.466, 8.495, 19.735], [7.018, 2.315, 19.868], [0.802, 10.023, 13.388], [8.783, 0.894, 22.049], [3.415, 1.061, 18.746], [5.282, 8.867, 21.852], [7.369, 9.729, 14.724], [6.97, 7.742, 14.476], [5.284, 6.144, 22.047], [3.665, 2.348, 20.192], [7.031, 8.916, 23.812], [10.465, 9.875, 20.131], [7.034, 3.666, 23.813], [10.473, 7.244, 19.959], [0.03, 3.666, 23.81], [0.033, 5.034, 22.336], [8.784, 7.619, 23.44], [8.784, 6.146, 22.049], [2.738, 10.186, 15.8], [7.05, 6.209, 18.69], [3.649, 6.009, 17.855], [3.992, 0.663, 14.054], [9.591, 3.072, 12.559], [1.726, 2.023, 18.602], [5.254, 5.277, 15.553], [9.09, 2.128, 18.323], [9.258, 8.854, 14.872], [9.84, 5.953, 16.098], [9.83, 1.034, 12.796], [5.526, 4.711, 18.172], [6.429, 8.288, 11.435], [0.904, 8.807, 15.194], [4.934, 7.087, 14.65], [8.806, 6.63, 14.326], [4.385, 9.79, 17.876], [0.649, 3.157, 15.824], [9.184, 3.732, 16.302], [10.331, 8.622, 11.882], [3.238, 3.676, 16.67], [2.052, 5.317, 15.024]]}, "structure_after_r2SCAN": {"cell_angstrom": [10.5, 10.5, 29.0], "elements": "O O O O O O Si O Si Si Si O O O O O Si Si Si O O O O O O Si Si Si O O O Si O O O O Si O O O O Si O O O O Si Si O O Si Si O O Si O O O O O Si Si Si Si O O O Si O O O Si O O Hf O O Hf Hf Hf O O O Hf O O O O Hf O O O Hf O O Hf O O O O Hf O Hf O O Hf O O O O O O Hf Hf Hf O Hf Hf O O O Hf Hf O Hf O O O Hf O Hf O O O O O O O O Hf Hf O O Hf Tb Tb O O O O O O Tm O O Tb Tm Tm O O Tm Tb O O", "tags": "01000110010010111010110110011101111010000110111101110000110000011010101022221112112112212212212122211122122221112211111112221112121121212122221111111111111111111111", "positions_angstrom": [[2.609, 7.785, 8.172], [6.192, 5.726, 11.587], [5.663, 5.964, 8.389], [4.306, 8.141, 6.223], [8.296, 1.01, 6.06], [8.015, 10.006, 12.47], [7.831, 3.181, 13.125], [8.242, 5.737, 7.384], [5.286, 4.387, 8.322], [1.529, 3.551, 15.182], [10.488, 8.053, 6.337], [6.395, 3.799, 7.313], [1.584, 4.708, 12.256], [2.153, 3.563, 5.603], [5.398, 3.851, 9.848], [1.084, 8.012, 10.406], [2.673, 3.492, 12.409], [8.825, 5.439, 5.897], [1.226, 7.289, 9.002], [3.838, 4.085, 7.66], [4.174, 1.4, 9.434], [4.129, 4.157, 12.174], [0.274, 1.742, 5.893], [7.756, 4.456, 14.135], [2.808, 7.693, 15.934], [6.728, 1.001, 6.39], [0.624, 3.317, 6.138], [3.48, 9.167, 16.17], [7.76, 6.837, 9.659], [9.963, 0.392, 10.803], [6.477, 1.127, 8.018], [5.441, 0.465, 9.054], [6.517, 3.152, 12.15], [6.297, 0.24, 10.398], [4.596, 1.888, 14.601], [6.797, 8.0, 7.408], [0.925, 4.021, 9.216], [1.538, 8.068, 5.82], [9.853, 0.628, 8.088], [2.889, 5.972, 6.148], [6.051, 10.086, 5.966], [1.591, 5.971, 13.358], [0.304, 6.997, 13.477], [4.785, 4.361, 5.244], [1.617, 0.947, 9.395], [2.394, 3.475, 9.71], [2.76, 1.911, 9.975], [-0.015, 1.206, 9.507], [9.567, 6.902, 5.599], [10.406, 2.849, 9.825], [6.554, 9.864, 11.717], [7.18, 6.958, 11.164], [9.976, 4.324, 5.568], [4.895, 9.647, 8.288], [7.15, 6.618, 8.201], [6.222, 2.207, 5.406], [2.756, 1.982, 11.645], [1.003, 5.648, 9.299], [7.487, 4.775, 5.134], [0.604, 3.731, 7.692], [3.409, 4.463, 6.126], [5.507, 8.925, 6.97], [6.265, 3.812, 5.692], [5.572, 4.222, 11.421], [2.89, 6.867, 13.132], [0.049, 7.833, 7.989], [4.836, 7.161, 17.613], [2.859, 7.511, 6.588], [8.506, 7.077, 12.056], [9.984, 9.557, 5.988], [5.556, 10.21, 12.932], [9.77, 0.587, 6.481], [8.021, 3.428, 21.417], [1.028, 8.679, 21.424], [6.271, 10.093, 21.902], [2.771, 1.033, 23.431], [7.887, 7.32, 17.763], [6.551, 1.077, 17.714], [1.172, 3.469, 19.257], [4.523, 2.18, 23.005], [8.022, 4.709, 17.818], [6.32, 4.65, 19.816], [2.776, 8.724, 23.382], [9.709, 6.129, 17.722], [7.998, 1.874, 14.146], [1.024, 5.957, 21.614], [6.274, 6.284, 23.427], [2.864, 4.618, 19.692], [6.272, 4.843, 21.901], [1.023, 3.429, 21.42], [2.26, 2.818, 13.852], [4.526, 3.426, 21.418], [2.772, 10.092, 21.906], [6.219, 7.343, 19.752], [8.023, 8.677, 21.421], [7.994, 8.561, 19.36], [-0.726, 6.283, 23.429], [4.521, 0.706, 21.617], [6.273, 1.034, 23.427], [4.567, 9.254, 14.98], [7.974, 3.327, 19.327], [6.544, 2.714, 16.458], [8.022, 2.18, 23.002], [2.774, 3.475, 23.376], [2.593, 9.906, 19.683], [1.025, 7.428, 23.007], [1.023, 0.707, 21.616], [-0.728, 1.035, 23.429], [2.775, 6.282, 23.427], [-0.709, 4.158, 19.79], [0.88, 4.996, 17.899], [4.45, 1.806, 17.67], [-0.727, 10.094, 21.905], [2.773, 4.843, 21.901], [4.411, 8.384, 19.216], [6.95, 10.183, 16.365], [4.566, 3.241, 19.354], [4.69, 3.272, 15.958], [6.439, 9.901, 19.341], [0.331, 7.922, 17.367], [2.657, 7.389, 19.102], [4.524, 7.429, 23.003], [1.023, 2.18, 23.005], [-0.728, 8.725, 23.38], [0.802, 8.354, 19.337], [6.277, 2.14, 19.511], [0.69, 10.028, 13.354], [8.023, 0.704, 21.614], [2.657, 0.86, 18.226], [4.521, 8.677, 21.418], [7.022, 9.497, 14.551], [6.6, 7.57, 14.354], [4.524, 5.955, 21.612], [2.903, 2.126, 19.697], [6.27, 8.726, 23.377], [9.725, 9.709, 19.702], [6.273, 3.477, 23.379], [9.781, 7.1, 19.625], [-0.73, 3.476, 23.376], [-0.727, 4.844, 21.902], [8.024, 7.429, 23.006], [8.024, 5.956, 21.615], [2.31, 10.277, 15.849], [6.339, 6.014, 18.257], [2.934, 5.805, 17.364], [3.489, 0.47, 13.715], [9.178, 3.063, 12.269], [0.949, 1.811, 18.162], [4.545, 5.15, 15.317], [8.392, 1.919, 17.982], [8.927, 8.752, 14.717], [9.435, 5.641, 15.848], [9.667, 1.128, 12.892], [4.803, 4.53, 17.804], [6.304, 8.314, 11.272], [0.582, 8.684, 15.167], [4.513, 6.992, 14.426], [8.518, 6.539, 14.171], [4.026, 9.648, 17.616], [0.089, 2.885, 15.298], [8.587, 3.401, 15.947], [10.185, 8.682, 11.811], [2.598, 3.412, 16.408], [1.597, 5.167, 14.814]]}, "notes_on_the_results": {"known_limit": "Where our DFT code holds a lanthanide's 4f shell in the core, it uses pslibrary's PAW files with an added f projector. That projector was set by agreement with VASP, so a repeat in VASP isn't wholly independent. "}, "run_times": ["melt and quench of 2 cells with the learned potential PET-MAD, 64 runs (164 atoms): 1,967 to 5,433 s each on 4 vCPUs (AMD EPYC, Intel Xeon).", "r²SCAN relaxation in our DFT code, 128 runs (164 atoms): 155 to 978 s each on 16 vCPUs (AMD EPYC, Intel Xeon).", "HSE06 single point in our DFT code, 4 runs (164 atoms): 608 to 1,750 s each on 16 vCPUs (AMD EPYC, Intel Xeon)."]}